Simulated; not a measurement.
{"formula": "ScN", "space_group": "Fm-3m", "property": "surface energy and band edges", "of": {"face": "(1 1 0)", "termination": "ScN, with ScN at 1.59 Å beneath it as cut"}, "method": {"name": "r²SCAN on a slab, with HSE06 for the band edges that are marked so", "program": "dft", "known_error": "In our tests on ten faces, ionisation energies were on average 0.4 eV off in HSE06 and 0.8 in r²SCAN, and up to 1.1 and 1.7 too low (MgO), and seven faces' affinities 0.3 and 0.4 eV off on average, and up to 0.9 and 1.2; the surface energy is untested."}, "notes": ["The band edges are the crystal's own, and leave out the face's states in the gap.", "The cut breaks 28.0 Sc–N (2.25 Å) bonds per nm², for the two new faces together.", "The slab is bare and stoichiometric. A learned potential (PET-OMat) chose its cut and starting positions, from which r²SCAN relaxed it, with its middle held. A reconstruction may have been missed."], "caution": "The crystal's structure or ground state is in some doubt; see the notes after the results.", "values": {"surface_energy_J_per_m2": 2.98, "ionisation_energy_eV": 3.52, "electron_affinity_eV": 3.19, "ionisation_energy_hse06_eV": 3.89, "electron_affinity_hse06_eV": 2.97, "gap_at_face_eV": 0.22, "filled_surface_states_above_valence_top_eV": 0.11, "tensile_surface_stress_averaged_over_directions_N_per_m": 0.5, "outer_atoms_move_out_from_slab_middle_A": {"Sc": -0.13, "N": -0.12}}, "structure": {"cell": {"a": 4.498}, "sites": [["Sc", "4a", 0, 0, 0], ["N", "4b", 0.5, 0.5, 0.5]], "relaxed_in": "r²SCAN", "starting_structure": "a measured one from the Crystallography Open Database", "slab": {"atoms": 28, "thickness_A": 22.3, "surface_cell": {"a": 3.18, "b": 4.5, "gamma": 90.0}}}, "ground_state": {"method": "r²SCAN", "program": "dft", "energy_above_hull_meV_per_atom": 0, "magnetic_order": "none"}, "notes_on_the_results": {"notes": ["Another cut of this face gives 2.13 J/m².", "The remaining notes are on the crystal's structure and ground state.", "In r²SCAN, a gap as narrow as this crystal's is often half the real one, or less."]}, "run_times": {"this_property": ["The learned potential PET-OMat, screening and relaxations of candidate slabs, 3 runs (at most 128 atoms): from 19 s (1 face) to 50 s (7 faces) on 16 vCPUs (AMD EPYC), summing to 1.7 min.", "r²SCAN relaxation in a fixed cell (14 atoms, 49 k-points, cell with vacuum, 4 steps): 35 s on 4 vCPUs (Intel Xeon).", "r²SCAN relaxation in a fixed cell, 7 runs (cell with vacuum): from 6 s (20 atoms, 49 k-points, 2 steps) to 2.3 min (56 atoms, 20 k-points, 3 steps) on 16 vCPUs, summing to 5.3 min.", "r²SCAN single point, 11 runs: from 4 s (14 atoms, 36 k-points, cell with vacuum) to 25 s (40 atoms, 12 k-points, cell with vacuum) on 4 vCPUs, summing to 2.0 min.", "r²SCAN single point, 5 runs (cell with vacuum): from 14 s (30 atoms, 49 k-points) to 38 s (40 atoms, 49 k-points) on 16 vCPUs, summing to 2.2 min.", "r²SCAN single point with band energies, 4 runs (cell with vacuum): from 5 s (20 atoms, 81 k-points, bands at 28 k-points) to 2.0 min (56 atoms, 35 k-points, bands at 26 k-points) on 16 vCPUs, summing to 4.2 min.", "r²SCAN single point with band energies (2 atoms, 9×9×9 k-mesh, bands at 1 k-point): 2 s on 4 vCPUs (Intel Xeon).", "HSE06 single point with band energies (2 atoms, 9×9×9 k-mesh, bands at 1 k-point): 10 s on 16 vCPUs (AMD EPYC).", "HSE06 single point, 4 runs (cell with vacuum): from 26 s (14 atoms, 36 k-points) to 7.3 min (40 atoms, 12 k-points) on 16 vCPUs, summing to 15 min.", "Together these used 7.9 vCPU-hours.", "These runs were for 4 cuts of its faces together."]}}